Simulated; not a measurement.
{"subject": "Segregation of Al in place of W to the (112)[1-10] symmetric tilt boundary of WSi2 (C11b)", "series": ["Guests in place of W at the (112)[1-10] symmetric tilt boundary of WSi2 (C11b), in which the guest changes", "Al in place of W at the grain boundaries of WSi2 (C11b), in which the boundary changes"], "method": "Plane-wave PAW r²SCAN, at a cutoff of 330 eV, with no spin–orbit coupling, zero-point energy or entropy. The periodic cell has 168 sites and one guest for every 0.82 nm² of the boundary, 9.1 Å from its images. Its size is fixed, and its second boundary, whose atoms are held, is 14.1 Å away. The learned potential PET-MAD proposed forms at the boundary from 24 starts. r²SCAN relaxed 3 of those forms, mostly the likeliest to be lowest. The perfect crystal, in a cell of 81 sites, was searched likewise. Throughout, the perfect crystal included, the guest replaces one W atom. It may prefer another sort of site, which isn't compared here. A guest beside a vacancy wasn't tried, and a large one may lie lower there. Relaxations ran to 0.015 eV/Å, looser than the program's default, on 5 k-points with a Gaussian smearing of 0.25 eV. Each energy is a single point on 24 k-points, at a smearing of 0.15 eV, with a search for lower electronic states, extrapolated to no smearing. In those the program solves a few k-points and interpolates to the rest, which isn't its default, and the search's trials take a coarser mesh. The other cells' meshes are about as dense. The other methods are such single points on r²SCAN's lowest structures, scaled to their own volume of WSi2: PBEsol (330 eV, lengths × 0.9988) and RPBE (330 eV, lengths × 1.011). Neighbours are an element's atoms up to 1.25 times as far as its nearest. A Bader charge is left out where the program warned that the basins are ill-defined. A segregation energy is a form's energy less that of the guest's lowest form in the perfect crystal, so a negative one means that the boundary binds it. The perfect crystal's lowest form was also relaxed in r²SCAN in a cell of 432 sites. That changes its lowest energy by -0.24 eV in r²SCAN, -0.17 eV in PBEsol and -0.18 eV in RPBE, and the segregation energies count from there. Whether the guest would dissolve or precipitate isn't tested.", "known_errors": "In our tests on 6 cases in conducting compounds, twice the area moved the lowest segregation energy by 0.03 eV on average (3% of the mean size, and at most 0.05 eV), and the change in the work of separation by 0.02 eV on average (2% of the mean size, and at most 0.03 eV). Harder searches on other potentials found a form over 0.05 eV lower, in the bulk or at the boundary, in 1 of 20 random cases, and on the faces in 1 of 20. The wider cells were of NiAl, RuAl and TiN, the searches were in those, ZrN and TaN, and neither had a silicide or an antisite. In MoSi2 and WSi2 a defect's energy can converge slowly with the cell's size. So a weak binding's sign may differ at a lower coverage. ", "lab_check": "Too few measurements could be compared to pass or fail our segregation energies in conducting compounds. Against the only one, a loosely measured free energy in NiAl, r²SCAN bound the guest too strongly, by 438% of the measured size.", "clean_boundary": {"method": "r²SCAN", "crystal": "C11b", "disorientation_deg": 60.27, "energy_J_m2": 1.663, "excess_volume_A": 0.39, "work_of_separation_J_m2": 3.43, "roomiest_hole_radius_A": 2.3, "roomiest_hole_radius_in_the_bulk_A": 1.74, "repeat_in_coincidence_cells": 1, "found_by": "A search of 8,055 trials on interatomic potentials, ranked by the learned PET-MAD, varied the grains' slide, the boundary's number of atoms and its repeat, at the crystal's composition. r²SCAN relaxed the lowest candidates, and this is the lowest of those that ended soundly, or the simplest that ties with it. Another form lies within 3% of its energy."}, "in_the_perfect_crystal": [{"form": "in place of W", "r²SCAN": {"site_without_the_guest": {"neighbours": "10 Si at a mean 2.61 Å and 4 W at a mean 3.21 Å", "Voronoi_volume_A3": 13.4}, "guest_to_neighbours_A": {"Si": [2.61, 2.61, 2.66, 2.66, 2.66, 2.66, 2.66, 2.66, 2.66, 2.66], "W": [3.21, 3.21, 3.22, 3.22]}, "guest_Voronoi_volume_A3": 13.9, "largest_move_of_the_host_A": 0.06, "guest_Bader_charge_e": 2.17}}], "at_the_boundary": [{"form": "in place of W, on the plane (the roomiest site)", "such_places_per_nm2": 4.88, "r²SCAN": {"site_without_the_guest": {"neighbours": "10 Si at a mean 2.69 Å and 4 W at a mean 3.38 Å", "Voronoi_volume_A3": 15.7}, "guest_to_neighbours_A": {"Si": [2.59, 2.59, 2.69, 2.69, 2.74, 2.74, 2.74, 2.74, 2.82, 2.82], "W": [3.44, 3.44, 3.44, 3.44]}, "guest_Voronoi_volume_A3": 16.1, "largest_move_of_the_host_A": 0.06, "segregation_energy_eV": -1.36}}, {"form": "off its site, 0.5 Å from the plane, with one W site (the tightest) left empty 1.7 Å away", "such_places_per_nm2": 9.75, "r²SCAN": {"site_without_the_guest": {"neighbours": "9 Si at a mean 2.59 Å and 4 W at a mean 3.27 Å", "Voronoi_volume_A3": 14.6}, "guest_off_that_site_A": 1.7, "guest_to_neighbours_A": {"Si": [2.39, 2.45, 2.67, 2.67, 2.75, 2.83], "W": [2.67, 2.67, 2.67]}, "guest_Voronoi_volume_A3": 15.3, "largest_move_of_the_host_A": 0.1, "guest_Bader_charge_e": 2.01, "segregation_energy_eV": -0.45}}], "lowest_form": {"segregation_energy_eV": {"r²SCAN": -1.36, "PBEsol": -1.33, "RPBE": -1.29}, "agreement": "The methods agree on the sign. In r²SCAN, PBEsol and RPBE the boundary binds the guest. They span 0.07 eV, or 5% of the largest."}, "cohesion": {"method": "The cell is parted at the weakest cut that was found for the clean boundary (others may be as weak) by 13 Å of vacuum, with a dipole correction, and relaxed. The change in the work of separation is the guest's energy on the faces less that in its lowest form at the boundary (Rice and Wang's measure), so a positive one strengthens it and a negative one embrittles it. This is ideal brittle parting, with no plasticity, and it matters only as far as the guest gathers there. r²SCAN relaxed 1 of the potential's forms on the faces.", "lab_check": "Too few measurements could be compared to pass or fail our changes to cohesion in conducting compounds. r²SCAN had the right sign for 0 of 2 guests that mechanical tests find to strengthen NiAl's boundaries, or for 2 of 2 with the guest left where the cut finds it. No other compound was checked.", "with_the_guest_in_its_lowest_form_on_or_just_under_either_face": {"form": "in place of W, 0.8 Å beneath the outermost plane of a face that ends in Si, though open to the vacuum", "r²SCAN": {"site_without_the_guest": {"neighbours": "7 Si at a mean 2.55 Å and 2 W at a mean 3.15 Å"}, "guest_to_neighbours_A": {"Si": [2.52, 2.52, 2.59, 2.64, 2.71, 2.71, 2.72], "W": [3.16, 3.16]}, "largest_move_of_the_host_A": 0.2, "guest_Bader_charge_e": 1.88, "change_in_work_function_eV": -0.04, "segregation_energy_eV": -3.12}, "change_in_work_of_separation_eV_per_guest": {"r²SCAN": -1.76, "PBEsol": -1.7, "RPBE": -1.52}, "at_this_coverage": {"r²SCAN": {"J_m2": -0.34, "percent_of_the_clean_work": -10.0}}, "agreement": "The methods agree on the sign. In r²SCAN, PBEsol and RPBE it lowers the work of separation of the boundary. They span 0.24 eV, or 14% of the largest."}, "with_the_guest_left_where_that_cut_finds_it": "the same form"}, "structure": {"about": "The lowest form at the boundary, relaxed in r²SCAN, in Å, from the guest outwards. The boundary is normal to z.", "cell": [[9.084, 0.0, 0.0], [4.542, 9.029, 0.0], [0.0, 0.0, 28.266]], "atoms": "Al 0.00 0.00 0.00; Si 0.00 -2.20 1.36; Si 0.00 -2.20 -1.36; Si 0.00 2.29 1.40; Si 0.00 2.29 -1.40; Si 2.30 1.00 -1.11; Si 2.30 1.00 1.11; Si -2.30 1.00 1.11; Si -2.30 1.00 -1.11; Si 0.00 -0.05 2.82; Si 0.00 -0.05 -2.82; W 2.29 -1.20 -2.26; W 2.29 -1.20 2.26; W -2.29 -1.20 2.26; W -2.29 -1.20 -2.26; Si 2.27 -3.49 1.12; Si 2.27 -3.49 -1.12; Si -2.27 -3.49 1.12; Si -2.27 -3.49 -1.12; Si 2.28 1.06 3.57; Si 2.28 1.06 -3.57; Si -2.28 1.06 3.57; Si -2.28 1.06 -3.57; W 0.00 4.49 0.00; W -4.54 -0.04 0.00; W 2.27 3.32 2.23; W 2.27 3.32 -2.23; W -2.27 3.32 2.23; W -2.27 3.32 -2.23; W 0.00 2.20 -4.14; W 0.00 2.20 4.14; W 0.00 -2.32 4.12; W 0.00 -2.32 -4.12; Si -4.54 -2.24 1.35; Si -4.54 -2.24 -1.35; Si 0.00 4.46 -2.76; Si 0.00 4.46 2.76; Si 4.54 2.27 -1.34; Si 4.54 2.27 1.34; Si -4.54 -0.04 2.77; Si -4.54 -0.04 -2.77; Si 2.27 -1.19 -4.78; Si 2.27 -1.19 4.78; Si -2.27 -1.19 4.78; Si -2.27 -1.19 -4.78; Si 0.00 -0.05 5.44; Si 0.00 -0.05 -5.44; Si 2.27 -3.46 -3.56; Si 2.27 -3.46 3.56; Si -2.27 -3.46 3.56; Si -2.27 -3.46 -3.56; Si 2.27 3.32 4.77; Si 2.27 3.32 -4.77; Si -2.27 3.32 4.77; Si -2.27 3.32 -4.77; W 4.54 4.50 0.00; W 4.54 2.21 -4.12; W 4.54 2.21 4.12; W -4.54 -2.32 4.12; W -4.54 -2.32 -4.12; W 2.27 1.06 6.13; W 2.27 1.06 -6.13; W -2.27 1.06 6.13; W -2.27 1.06 -6.13; Si 4.54 4.46 -2.76; Si 4.54 4.46 2.76; Si 0.00 4.46 5.43; Si 0.00 4.46 -5.43; Si -4.54 -0.05 5.43; Si -4.54 -0.05 -5.43; Si 0.00 2.19 6.74; Si 0.00 2.19 -6.74; Si 0.00 -2.33 6.73; Si 0.00 -2.33 -6.73; W 2.27 -3.45 6.12; W 2.27 -3.45 -6.12; W -2.27 -3.45 6.12; W -2.27 -3.45 -6.12; Si 2.27 -1.19 7.43; Si -2.27 -1.19 7.43; Si 2.27 -1.19 -7.43; Si -2.27 -1.19 -7.43; W 0.00 -0.07 8.04; W 0.00 -0.07 -8.04; Si 4.54 4.46 5.43; Si 4.54 4.46 -5.43; Si 4.54 2.18 6.73; Si 4.54 2.18 -6.73; Si 2.27 3.32 7.42; Si -2.27 3.32 7.42; Si 2.27 3.32 -7.43; Si -4.54 -2.33 6.73; Si -4.54 -2.33 -6.73; Si -2.27 3.32 -7.43; Si 2.27 1.04 8.72; Si 2.27 1.04 -8.72; Si -2.27 1.04 8.72; Si -2.27 1.04 -8.72; W 0.00 4.44 8.04; W 0.00 4.44 -8.04; W -4.54 -0.07 8.04; W -4.54 -0.07 -8.04; Si 0.00 2.18 9.38; Si 0.00 2.18 -9.38; Si 2.27 -3.47 8.72; Si 2.27 -3.47 -8.72; Si -2.27 -3.47 8.72; Si -2.27 -3.47 -8.72; Si 0.00 -2.33 9.38; Si 0.00 -2.33 -9.38; W 4.54 4.44 8.04; W 4.54 4.44 -8.04; W 2.27 -1.21 10.04; W -2.27 -1.21 10.04; W 2.27 -1.21 -10.04; W -2.27 -1.21 -10.04; Si 0.00 -0.07 10.58; Si 0.00 -0.07 -10.58; Si 4.54 2.18 9.38; Si 4.54 2.18 -9.38; Si -4.54 -2.33 9.38; Si -4.54 -2.33 -9.38; W 2.27 3.30 10.04; W -2.27 3.30 10.04; W 2.27 3.30 -10.04; W -2.27 3.30 -10.04; Si 0.00 4.44 10.58; Si 0.00 4.44 -10.58; Si -4.54 -0.07 10.58; Si -4.54 -0.07 -10.58; Si 2.27 1.04 11.37; Si -2.27 1.04 11.37; Si 2.27 1.04 -11.38; Si -2.27 1.04 -11.38; Si 2.27 -3.48 11.37; Si -2.27 -3.48 11.37; Si 2.27 -3.48 -11.38; Si -2.27 -3.48 -11.38; W 0.00 2.18 11.93; W 0.00 2.18 -11.93; W 0.00 -2.34 11.93; W 0.00 -2.34 -11.93; Si 4.54 4.44 10.58; Si 4.54 4.44 -10.58; W 4.54 2.18 11.93; W 4.54 2.18 -11.93; W -4.54 -2.34 11.93; W -4.54 -2.34 -11.93; Si 0.00 -0.02 13.01; Si 0.00 -0.02 -13.01; Si 2.27 -1.30 12.79; Si -2.27 -1.30 12.79; Si 2.27 -1.30 -12.79; Si -2.27 -1.30 -12.79; Si 2.27 3.21 12.79; Si -2.27 3.21 12.79; Si 2.27 3.21 -12.79; Si -2.27 3.21 -12.79; Si 0.00 4.49 13.01; Si 0.00 4.49 -13.01; Si -4.54 -0.02 13.01; Si -4.54 -0.02 -13.01; W 2.27 1.00 14.13; W -2.27 1.00 14.13; Si 4.54 4.49 13.01; Si 4.54 4.49 -13.01; W 2.27 -3.52 14.13; W -2.27 -3.52 14.13"}, "run_times": ["relaxations with the learned potential PET-MAD, which propose the guest's sites, 3 runs (81 to 168 atoms): 50 to 138 s each on 16 vCPUs (AMD EPYC, Intel Xeon).", "r²SCAN relaxation, 11 runs (81 to 168 atoms): 31 to 539 s each on 8 vCPUs (AMD EPYC, Intel Xeon).", "r²SCAN single point, with a search for lower electronic states, in the DFT code, 4 runs (81 atoms): 164 to 310 s each on 8 vCPUs (AMD EPYC).", "PBEsol stresses of the perfect crystal, for its lattice, in the DFT code (3 atoms): 22 s on 16 vCPUs (AMD EPYC).", "PBEsol single point, with a search for lower electronic states, in the DFT code, 4 runs (81 atoms): 87 to 205 s each on 8 vCPUs (AMD EPYC, Intel Xeon).", "RPBE stresses of the perfect crystal, for its lattice, in the DFT code (3 atoms): 25 s on 16 vCPUs (AMD EPYC).", "RPBE single point, with a search for lower electronic states, in the DFT code, 4 runs (81 atoms): 98 to 165 s each on 8 vCPUs (AMD EPYC).", "r²SCAN single point, with a search for lower electronic states, in the DFT code, 4 runs (168 to 432 atoms): 44 to 51 s each on one H100.", "r²SCAN single point, with a search for lower electronic states, in the DFT code, 3 runs (168 atoms): 396 to 2,316 s each on 16 vCPUs (AMD EPYC, Intel Xeon).", "PBEsol single point, with a search for lower electronic states, in the DFT code, 2 runs (168 atoms): 279 to 1,336 s each on 16 vCPUs (AMD EPYC, Intel Xeon).", "PBEsol single point, with a search for lower electronic states, in the DFT code, 2 runs (168 atoms): 26 to 46 s each on one H200.", "RPBE single point, with a search for lower electronic states, in the DFT code, 2 runs (168 atoms): 313 to 550 s each on 16 vCPUs (AMD EPYC, Intel Xeon).", "RPBE single point, with a search for lower electronic states, in the DFT code (168 atoms): 21 s on one H200.", "RPBE single point, with a search for lower electronic states, in the DFT code, 3 runs (168 to 432 atoms): 27 to 31 s each on one H100.", "r²SCAN relaxation (432 atoms): 15 s on one H100.", "PBEsol single point, with a search for lower electronic states, in the DFT code, 2 runs (432 atoms): 29 s each on one H100."]}